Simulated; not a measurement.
{"material": "amorphous Ge₃₂Sb₂₇Se₄₁", "nominal_atomic_percent": {"Ge": 32.0, "Sb": 27.0, "Se": 41.0}, "how_its_cells_were_made": "A learned potential (a NEP) cooled 6 melts of about 100 atoms (starting temperature 1200 K) at 0.7 K/ps, under 0.3 GPa, and another, PET-MAD, annealed them. VASP, in r²SCAN+rVV10 without spin, then relaxed each glass's atoms and volume at 0 K. The melts were cooled under a load, which was chosen to bring six trial glasses near their measured densities. So fast a quench leaves more disorder than a real glass has, and the composition may really crystallise or unmix.", "cell": "Number 1 of 6. One cell's values scatter about the glass's.", "atoms_in_the_cell": {"Ge": 31, "Sb": 26, "Se": 40}, "structure": {"method": "A learned potential's quench, last relaxed in r²SCAN+rVV10 by our DFT code.", "cubic_cell_side_angstrom": 14.071, "positions_angstrom": {"Ge": [[13.73, 7.66, 6.41], [13.35, 5.21, 5.57], [4.08, 8.24, 6.53], [10.93, 5.83, 9.8], [2.46, 13.23, 14.06], [1.83, 8.26, 5.28], [8.35, 10.85, 11.92], [13.72, 5.84, 9.48], [9.63, 7.78, 13.29], [7.34, 6.48, 6.12], [10.91, 4.51, 5.11], [9.76, 2.6, 0.07], [9.36, 7.63, 10.8], [10.52, 10.61, 6.15], [11.03, 5.52, 2.68], [12.03, 2.76, 8.64], [6.29, 5.7, 8.22], [11.39, 13.05, 8.8], [12.06, 2.75, 11.12], [2.25, 10.63, 2.55], [0.23, 12.14, 13.72], [2.52, 7.2, 3.15], [4.02, 0.97, 11.86], [4.16, 5.32, 11.63], [8.41, 11.26, 7.4], [10.89, 8.33, 5.11], [9.11, 6.25, 1.14], [5.98, 6.91, 13.46], [13.0, 2.46, 2.99], [8.35, 13.48, 4.24], [6.67, 9.98, 8.7]], "Sb": [[0.07, 11.27, 11.16], [6.14, 2.11, 7.34], [12.49, 14.03, 0.2], [13.02, 8.57, 11.58], [13.99, 1.15, 12.03], [5.94, 4.66, 2.61], [5.87, 3.53, 9.91], [9.89, 10.96, 2.07], [8.61, 4.24, 10.65], [8.83, 1.13, 6.58], [1.34, 7.6, 12.93], [12.07, 3.79, 0.88], [8.7, 13.49, 8.87], [9.63, 1.74, 11.56], [1.43, 5.04, 11.57], [9.66, 3.74, 7.79], [3.15, 1.88, 4.13], [5.09, 13.64, 8.08], [3.31, 2.98, 6.79], [2.32, 0.5, 7.88], [4.59, 12.71, 5.37], [0.68, 6.2, 1.41], [6.77, 7.65, 9.98], [0.91, 3.18, 13.78], [7.22, 13.69, 0.36], [3.94, 8.05, 11.03]], "Se": [[11.93, 12.66, 11.14], [3.99, 6.29, 7.91], [6.13, 8.33, 5.3], [12.79, 0.64, 7.85], [1.42, 10.57, 4.78], [0.9, 7.66, 8.59], [9.4, 7.38, 6.93], [11.76, 8.72, 13.84], [11.24, 2.17, 4.55], [3.86, 8.94, 2.27], [7.63, 4.57, 4.65], [3.57, 12.53, 1.99], [10.69, 12.33, 4.36], [8.93, 1.05, 1.71], [3.95, 5.53, 4.1], [6.4, 11.38, 10.7], [11.83, 5.03, 12.0], [9.95, 9.96, 10.38], [9.19, 8.86, 3.32], [7.18, 11.61, 5.38], [1.93, 13.9, 5.15], [0.64, 3.88, 4.0], [0.02, 0.47, 2.22], [5.57, 0.71, 4.08], [8.12, 9.54, 13.91], [12.29, 11.15, 7.68], [4.06, 5.35, 14.07], [7.39, 11.82, 2.2], [12.79, 7.2, 2.9], [6.87, 7.04, 1.89], [13.99, 3.94, 7.73], [9.22, 12.8, 12.98], [4.35, 10.22, 7.92], [2.8, 2.14, 10.26], [0.24, 10.4, 1.27], [8.08, 4.3, 0.14], [6.29, 1.5, 11.83], [3.68, 12.69, 12.07], [4.83, 9.05, 13.17], [3.17, 1.53, 0.06]]}}, "density": {"method": "The volume that VASP's r²SCAN+rVV10 gave after the learned potential's quench.", "known_error": "It was about 4% under the measured density in 32 chalcogenide glasses and films.", "g_per_cm3": 5.11}, "thermal_conductivity": {"method": "Calculated by the harmonic theory of Allen and Feldman, in r²SCAN+rVV10 without spin, by our plane-wave PAW DFT code. That relaxed the cell's atoms again at its volume, to 0.003 eV/Å, and found its force constants by perturbation theory, at 300 eV and Γ. They were interpolated to 4×4×4 wavevectors, with the long-ranged forces of the Born charges. A mode's diffusivity sums its couplings to the others by the heat flux, and we gave that sum's delta function a Gaussian's standard deviation of 0.39 meV, which is four spacings of the lower half of the modes. The modes have Bose–Einstein statistics, and the structure is frozen at every temperature. Anharmonicity, the long free paths of sound waves, any electrons' heat and a film's interfaces are left out.", "known_error": "It usually reads low, and it failed its check on changes. For about 35 chalcogenide glasses and films at room temperature, it gave a median of about 0.75 of the measured value, and 0.6 to 1.15 for eight in ten. Most bulk selenides read about 0.7, as did Ge₂Sb₂Te₅, the best-measured film, while one laboratory's films and two Te-rich glasses mostly read high. It followed the changes among bulk Ge–Ga–Se glasses, but among like tellurides it did worse than assuming none. Other temperatures are unchecked, and many such glasses soften or crystallise below 600 K.", "at_300_k_w_per_m_k": 0.17, "along_x_y_and_z_at_300_k_w_per_m_k": [0.161, 0.16, 0.189], "by_temperature_w_per_m_k": {"100 K": 0.155, "150 K": 0.164, "200 K": 0.167, "250 K": 0.169, "300 K": 0.17, "400 K": 0.171, "500 K": 0.171, "600 K": 0.172}}, "dielectric_response": {"method": "Perturbation theory in r²SCAN+rVV10 by our DFT code, on one shifted k-point, with the ions' part from the harmonic modes at Γ. One soft mode can dominate that part in a cell.", "known_error": "These weren't checked against measurements, and defect levels in a quenched cell's gap can inflate them. In 99 chalcogenide cells the electronic constant was a median 6% above that of a method in VASP, and the static one 9%. In this cell, the program warned that the k-points may be too few for this response.", "electronic_dielectric_constant": 16.6, "static_dielectric_constant": 36.7, "mean_born_charges_e": {"Ge": 1.83, "Sb": 1.1, "Se": -2.14}}, "run_times": ["r²SCAN+rVV10 relaxation, perturbation theory with a field and Allen–Feldman sums in our DFT code (97 atoms): 1,165 s on 16 vCPUs (AMD EPYC)."]}